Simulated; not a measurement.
{"formula": "CsCOF3", "space_group": "P2_1/c", "property": "orbital make-up of the electronic states", "method": {"name": "r²SCAN, with Löwdin's projections of the states", "program": "our DFT code", "known_error": "In our tests on 61 crystals, our DFT code and VASP agreed within 0.05 eV on a centre and 1 point on a share nine times in ten, but another choice of orbitals often changes a share by 10 to 60% of itself, and typically moves a centre by 0.1 eV, or by 0.3 for an early metal's d and 0.7 for a metal's p."}, "notes": ["Our DFT code projects the states on free atoms' orbitals, made orthogonal by Löwdin's method, and our own script averages over energy, so counts and shares are approximate.", "A shell's centre is the mean energy of the middle 80% of its filled states, over all its element's atoms, and its marks are the means around their 10% and 90% points. Its count includes its share of the bonds, so a formally empty shell has one too.", "What a shell has below the lowest energy that is counted, as in the 2s bands of N, O and F, is left out, so its count can be short.", "Energies are from the valence-band top, and states are counted down to −12 eV, or −17 for Cs 5p. A shell may have gaps between its marks, so its centre is a mean and needn't be a level. Weight in a distant band can pull a mark far out, and the centre too.", "The shares of the highest filled and the lowest empty state are means over any states that are degenerate with them. Those within 0.3 eV can differ, since a flatter band nearby can outweigh that state.", "The empty d shell of Cs isn't projected on, so the other atoms' shares take in part of that weight.", "These states are calculated without spin–orbit coupling, which would split Cs 5p.", "The remaining notes are on the crystal's structure and ground state.", "The gap of a halide in r²SCAN is typically 25 to 35% too narrow, by our tests."], "caution": "Some of these results are doubtful; see the notes after them.", "values": {"filled_shells": {"Cs 5p": {"electrons_per_atom": 6.0, "centre_eV": -5.05, "lower_mark_eV": -5.5, "upper_mark_eV": -3.9}, "C 2p": {"electrons_per_atom": 1.3, "centre_eV": -6.62, "lower_mark_eV": -8.2, "upper_mark_eV": -2.3}, "O 2p": {"electrons_per_atom": 4.8, "centre_eV": -1.36, "lower_mark_eV": -5.8, "upper_mark_eV": 0.0}, "F 2p": {"electrons_per_atom": 5.4, "centre_eV": -3.8, "lower_mark_eV": -7.8, "upper_mark_eV": -1.8}}, "shares_within_0.3_eV_of_the_valence_band_top_percent": {"O 2p": 75, "F 2p": 19, "C 2p": 3, "the rest": 3}, "shares_within_0.3_eV_of_the_conduction_band_bottom_percent": {"F 2p": 2, "C 2p": 1, "the rest": 97}, "shares_of_the_highest_filled_state_percent": {"O 2p": 74, "F 2p": 20, "C 2p": 3, "the rest": 3}, "shares_of_the_lowest_empty_state_percent": {"F 2p": 1, "C 2p": 1, "the rest": 98}}, "structure": {"cell": {"a": 5.906, "b": 7.764, "c": 9.513, "beta": 90.67}, "sites": [["Cs", "4e", 0.2289, 0.1567, 0.1811], ["C", "4e", 0.2397, 0.7062, 0.0645], ["O", "4e", 0.0689, 0.7076, 0.5818], ["F", "4e", 0.2659, 0.6282, 0.9324], ["F", "4e", 0.2746, 0.5668, 0.1582], ["F", "4e", 0.4504, 0.703, 0.5797]], "relaxed_in": "r²SCAN", "starting_structure": "a calculated one from the Materials Project"}, "ground_state": {"method": "r²SCAN", "program": "our DFT code", "energy_above_hull_meV_per_atom": 0, "magnetic_order": "none"}, "notes_on_the_results": {"notes": ["The highest energy at which Cs 5p holds most of the states is −4.51 eV, and the next band begins 0.75 eV above that.", "The rest of the states lies in shells that aren't named, such as most elements' outer s, or in no orbital, as between the atoms. At the conduction-band bottom it is so large that the named shells are a poor description. Most metals' empty p shells aren't projected on, so their neighbours' counts and shares take in part of that weight."]}, "run_times": {"this_property": ["Our DFT code, r²SCAN single point with density of states (24 atoms, 60 k-points, 420-point k-mesh for the density of states): 40 s on 16 vCPUs (AMD EPYC)."]}}